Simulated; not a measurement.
{"material": "amorphous Ga₄₅In₃₀Zn₂₅ oxide", "family": "amorphous oxide semiconductors", "design": {"base": "Ga", "second": "In", "second_percent": 30, "third": "Zn", "third_percent": 25, "fourth": null, "fourth_percent": 0}, "nominal_atomic_percent": {"Ga": 18.95, "In": 12.63, "O": 57.89, "Zn": 10.53}, "method": "One cell of this glass, which learned potentials quenched from the melt and DFT then relaxed. One cell's values scatter about the glass's. Springs kept the hot anions from pairing. So fast a quench leaves more disorder than a real glass has, and the composition may really crystallise or unmix. VASP then calculated the cells in r²SCAN+rVV10 at one k-point, without spin. A cell counts as relaxed if no force is over 0.15 eV/Å. A learned potential proposes how the ions follow a strain or a field, and directions in which it slides are pinned. That can leave one cell's modulus a fifth too high. The moduli are Voigt's averages, an upper bound. Neighbours are counted within 1.32 times the cation's usual distance to its three nearest anions, and their means are over the cations. The mean bond length averages each kind of bond's median. The formation energy is from the elements' crystals and molecules, whose runs had their own cutoff and k-meshes, with no correction. The electrons' responses are plain r²SCAN's. The spectrum is of independent electrons on a finer mesh, with the empty bands raised by HSE06's shift. Tauc's line is fitted where α is 30,000 to 200,000 per cm, and no gap is given where it ends well below the cells' lowest transitions. The index is at 633 nm, from ε∞ in a finite field, with that spectrum's dispersion.", "check_against_measurements": {"summary": "Against measurements on dense films and bulk glasses of oxides and oxynitrides, this method's mean error, and its root-mean-square error in a change, were: density 1% low and 5% (45 cases); Young's modulus 18% low and 21% (29 cases); index 1% high and 3% (34 cases); dielectric constant κ 3% low and 37% (76 cases); Tauc gap 13% low and 23% (31 cases, and 1 with no value). Over amorphous materials of all sorts, they were 1% high and 2% for 50 bond lengths, and 1% high and 13% for 53 coordination numbers. No formation energy or thermal conductivity was compared.", "properties": {"density": {"bar": "met", "least_change_taken_as_resolved": "12%"}, "Young's modulus": {"bar": "missed, with an error in a change of 21% (23% among films), against a bar of 11% and 64% for predicting no change", "least_change_taken_as_resolved": "26%"}, "refractive index": {"bar": "missed, with an error in a change of 4.1% among films, against a bar of 3.5% and 19% for predicting no change", "least_change_taken_as_resolved": "7%"}, "dielectric constant κ": {"bar": "missed, with an error in a change of 37% (45% among films), against a bar of 15% and 90% for predicting no change", "least_change_taken_as_resolved": "57%"}, "mean bond length": {"bar": "missed, with an error in a change of 2.7% among films, against a bar of 2% and 22% for predicting no change", "least_change_taken_as_resolved": "4%"}, "mean coordination number": {"bar": "missed, with an error in a change of 13% (15% among films), against a bar of 10% and 69% for predicting no change", "least_change_taken_as_resolved": "17%"}}}, "atoms_in_the_cell": {"Ga": 19, "In": 13, "O": 59, "Zn": 11}, "density_g_per_cm3": 5.889, "youngs_modulus_gpa": 106.333, "mean_coordination": 4.744, "mean_bond_length_angstrom": 2.003, "formation_energy_ev_per_atom": -1.839, "bulk_modulus_gpa": 88.775, "shear_modulus_gpa": 40.885, "failures": [], "structure_from_the_learned_potential": {"cubic_cell_side_angstrom": 10.855, "positions_angstrom": {"Ga": [[6.576, 10.845, 9.776], [6.461, 4.822, 2.675], [6.422, 1.667, 3.582], [9.242, 0.555, 4.568], [1.624, 2.405, 9.266], [0.7, 10.82, 2.494], [1.803, 5.484, 2.327], [8.623, 7.223, 3.812], [0.36, 0.027, 10.036], [1.77, 7.46, 8.452], [1.224, 8.149, 4.026], [10.309, 9.056, 6.666], [6.139, 5.931, 5.53], [8.574, 4.282, 7.055], [4.164, 1.903, 5.913], [10.74, 6.061, 5.968], [2.223, 4.243, 7.2], [4.129, 8.429, 5.954], [2.133, 10.623, 5.106]], "In": [[5.256, 3.634, 8.006], [10.634, 5.333, 10.141], [0.38, 3.386, 4.531], [3.677, 7.933, 0.827], [4.947, 9.628, 3.155], [7.124, 9.097, 6.475], [10.491, 7.898, 0.952], [3.614, 10.158, 8.278], [10.363, 1.454, 7.444], [3.118, 4.833, 10.165], [3.319, 0.605, 0.396], [8.23, 10.448, 1.475], [7.151, 7.437, 0.816]], "O": [[10.582, 1.72, 9.601], [5.388, 5.007, 4.117], [0.806, 8.958, 2.373], [2.013, 5.581, 8.445], [0.323, 7.426, 7.097], [1.384, 4.956, 5.676], [6.525, 3.304, 9.732], [0.622, 9.567, 5.191], [8.122, 5.627, 3.01], [9.03, 6.78, 10.796], [10.385, 3.14, 2.718], [6.757, 3.016, 2.386], [8.575, 8.338, 2.282], [3.041, 5.951, 1.02], [5.489, 1.771, 7.141], [2.117, 0.468, 9.444], [4.729, 5.412, 9.0], [5.441, 8.037, 1.912], [2.279, 3.964, 3.331], [0.161, 5.858, 1.596], [3.728, 3.714, 6.233], [3.402, 8.159, 9.636], [6.708, 6.992, 9.565], [7.67, 1.497, 4.928], [1.305, 3.744, 10.607], [5.545, 9.455, 5.116], [6.498, 0.109, 2.587], [4.784, 0.143, 9.782], [1.071, 0.844, 0.911], [4.123, 2.305, 1.168], [9.719, 0.261, 2.82], [4.453, 6.61, 5.979], [3.424, 9.856, 1.649], [0.726, 7.294, 10.01], [1.886, 0.875, 3.617], [6.788, 4.754, 6.841], [3.338, 3.093, 8.962], [4.642, 1.679, 4.159], [2.623, 8.668, 7.204], [6.135, 5.542, 1.059], [9.471, 5.277, 8.318], [9.634, 4.606, 5.592], [3.016, 0.569, 6.487], [8.577, 2.547, 7.74], [10.38, 7.164, 4.464], [7.517, 1.173, 0.054], [10.636, 10.315, 8.101], [8.911, 9.965, 5.668], [5.269, 8.854, 7.557], [10.572, 1.561, 5.391], [1.043, 2.868, 7.565], [9.411, 3.816, 0.203], [8.727, 8.327, 7.676], [9.985, 9.805, 10.844], [3.078, 9.119, 4.454], [2.276, 6.686, 3.647], [7.43, 7.244, 5.248], [7.343, 9.4, 10.69], [7.49, 10.736, 8.171]], "Zn": [[7.292, 1.317, 6.844], [8.846, 9.529, 9.199], [6.44, 5.156, 10.092], [9.401, 4.646, 2.019], [3.407, 5.333, 4.695], [4.998, 7.323, 8.706], [8.48, 6.836, 8.847], [0.068, 2.639, 0.934], [8.459, 2.632, 9.851], [6.03, 2.468, 0.638], [3.258, 2.355, 2.913]]}}, "structure_relaxed_by_dft": {"cubic_cell_side_angstrom": 10.81, "positions_angstrom": {"Ga": [[6.556, 10.806, 9.725], [6.389, 4.819, 2.642], [6.414, 1.677, 3.55], [9.219, 0.552, 4.536], [1.595, 2.382, 9.232], [0.724, 10.762, 2.476], [1.781, 5.458, 2.334], [8.586, 7.203, 3.802], [0.356, 0.002, 9.995], [1.788, 7.444, 8.448], [1.215, 8.111, 4.026], [10.267, 9.002, 6.644], [6.103, 5.905, 5.514], [8.549, 4.242, 7.001], [4.144, 1.893, 5.873], [10.69, 6.018, 5.981], [2.224, 4.224, 7.207], [4.108, 8.41, 5.932], [2.107, 10.597, 5.092]], "In": [[5.241, 3.601, 7.961], [10.633, 5.316, 10.082], [0.39, 3.363, 4.517], [3.623, 7.913, 0.85], [4.913, 9.623, 3.15], [7.093, 9.063, 6.463], [10.427, 7.856, 0.966], [3.613, 10.147, 8.238], [10.315, 1.418, 7.408], [3.154, 4.752, 10.181], [3.306, 0.648, 0.382], [8.205, 10.405, 1.456], [7.099, 7.403, 0.811]], "O": [[10.513, 1.697, 9.563], [5.33, 4.989, 4.101], [0.836, 8.9, 2.35], [1.981, 5.544, 8.483], [0.352, 7.394, 7.085], [1.393, 4.941, 5.676], [6.52, 3.272, 9.66], [0.601, 9.538, 5.168], [8.05, 5.631, 2.969], [8.978, 6.737, 10.743], [10.306, 3.119, 2.724], [6.743, 3.023, 2.352], [8.54, 8.316, 2.272], [3.012, 5.932, 1.026], [5.461, 1.724, 7.114], [2.107, 0.456, 9.392], [4.699, 5.37, 8.955], [5.402, 8.012, 1.921], [2.245, 3.933, 3.332], [0.139, 5.826, 1.602], [3.729, 3.706, 6.209], [3.384, 8.139, 9.608], [6.682, 6.959, 9.502], [7.661, 1.527, 4.895], [1.313, 3.704, 10.592], [5.525, 9.448, 5.102], [6.482, 0.112, 2.565], [4.768, 0.188, 9.745], [1.079, 0.844, 0.896], [4.091, 2.382, 1.116], [9.697, 0.248, 2.791], [4.43, 6.588, 5.999], [3.41, 9.859, 1.637], [0.719, 7.308, 9.995], [1.882, 0.9, 3.602], [6.761, 4.714, 6.807], [3.324, 3.054, 8.91], [4.628, 1.656, 4.119], [2.609, 8.655, 7.171], [6.041, 5.522, 1.019], [9.499, 5.256, 8.227], [9.589, 4.571, 5.523], [2.977, 0.591, 6.477], [8.547, 2.521, 7.699], [10.336, 7.138, 4.469], [7.514, 1.166, 0.053], [10.6, 10.247, 8.085], [8.866, 9.926, 5.643], [5.251, 8.84, 7.548], [10.564, 1.533, 5.368], [1.015, 2.857, 7.531], [9.383, 3.816, 0.18], [8.696, 8.27, 7.637], [9.928, 9.76, 0.014], [3.058, 9.092, 4.429], [2.284, 6.658, 3.647], [7.389, 7.222, 5.239], [7.293, 9.346, 10.641], [7.484, 10.68, 8.127]], "Zn": [[7.267, 1.298, 6.795], [8.812, 9.458, 9.172], [6.442, 5.123, 10.021], [9.32, 4.615, 1.997], [3.378, 5.308, 4.708], [4.967, 7.278, 8.657], [8.452, 6.774, 8.795], [0.065, 2.628, 0.961], [8.465, 2.598, 9.801], [6.019, 2.473, 0.609], [3.249, 2.358, 2.885]]}}, "run_times": ["melt and quench on the learned potential PET-MAD-S 1.6 (with VASP's single points, to correct its pressure), 6 runs (100 to 102 atoms): 2,797 to 4,488 s each on 16 vCPUs (AMD EPYC).", "r²SCAN+rVV10 relaxation in VASP, 6 runs (100 to 102 atoms): 1,279 to 6,510 s each on 16 vCPUs (AMD EPYC).", "r²SCAN response to a field in VASP, 4 runs (100 to 102 atoms): 2,531 to 3,520 s each on 16 vCPUs (AMD EPYC).", "r²SCAN+rVV10 force constants in VASP, 4 runs (100 to 102 atoms): 2,288 to 3,412 s each on 16 vCPUs (AMD EPYC).", "r²SCAN+rVV10 elastic constants in VASP, 6 runs (100 to 102 atoms): 2,525 to 6,236 s each on 16 vCPUs (AMD EPYC).", "HSE06 levels in VASP, 4 runs (100 to 102 atoms): 333 to 521 s each on 16 vCPUs (AMD EPYC, Intel Xeon).", "r²SCAN optical spectrum in VASP, 4 runs (100 to 102 atoms): 2,193 to 3,021 s each on 16 vCPUs (AMD EPYC)."]}